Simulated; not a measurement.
{"formula": "CuNiF4", "space_group": "Cmmm", "property": "magnetic ground state among collinear orders", "method": {"name": "r²SCAN+U (U = 3 eV on Cu and 2.4 eV on Ni)", "program": "dft", "known_error": "On oxides and halides with a U in our tests, it told rightly whether a magnet has a net moment or is an antiferromagnet in 158 of 184, missed measured ordered moments by 0.3 μB on average, and gave an order to 10 of 11 that really have none. Its competing phases and elements may have used any of our builds. Put on one zero, their energies agreed within 0.13 meV per atom in nine of ten, but about one magnetic run in fifty ended in another state."}, "notes": ["The moments are spins alone, and a site's is that within a sphere whose radius is about 0.4 of its atom's shortest bond.", "In our tests on five chlorides and bromides, the gap in r²SCAN with a U was up to 1.5 eV too narrow. We have tested no fluoride, whose gap may be several eV too narrow.", "Where Cu is beyond divalent, the gap and the moments can be false: r²SCAN with a U gave both to LaCuO₃, whose films are paramagnetic metals (Wang et al., arXiv:2504.07369, 2025)."], "caution": "Some of these results are doubtful; see the notes after them.", "values": {"magnetic_order": "ferrimagnetic", "kind_of_order_is_decided_in_this_method": true, "net_moment_μB_per_formula_unit": 1.0, "magnetisation_T": 0.17, "site_moments_μB": {"Cu": -0.82, "Ni": 1.74}, "list_of_orders": [{"order": "the ground state's order (spins opposed in none of the Cu–Cu pairs at 3.18 Å, all of the Cu–Ni pairs at 3.56 Å, all at 3.66 Å and none of the Cu–Cu pairs at 4.59 Å)", "energy_meV_per_magnetic_atom": -18.2}, {"order": "spins opposed in none of the Cu–Cu pairs at 3.18 Å, all of the Cu–Ni pairs at 3.56 Å, none at 3.66 Å and all of the Cu–Cu pairs at 4.59 Å", "energy_meV_per_magnetic_atom": -13.6}, {"order": "spins opposed in half of the Cu–Cu pairs at 3.18 Å, 3/4 of the Cu–Ni pairs at 3.56 Å, 1/4 at 3.66 Å and 3/4 of the Cu–Cu pairs at 4.59 Å", "energy_meV_per_magnetic_atom": -12.4}, {"order": "spins opposed in all of the Cu–Cu pairs at 3.18 Å, half of the Cu–Ni pairs at 3.56 Å, half at 3.66 Å and half of the Cu–Cu pairs at 4.59 Å", "energy_meV_per_magnetic_atom": -11.5}, {"order": "parallel spins", "energy_meV_per_magnetic_atom": 0}]}, "structure": {"cell": {"a": 6.387, "b": 6.599, "c": 3.166}, "sites": [["Cu", "2a", 0, 0, 0], ["Ni", "2c", 0.5, 0, 0.5], ["F", "4g", 0.2984, 0, 0], ["F", "4j", 0, 0.2027, 0.5]], "relaxed_in": "r²SCAN+U (U = 3 eV on Cu and 2.4 eV on Ni)", "starting_structure": "a calculated one from the Open Quantum Materials Database"}, "ground_state": {"method": "r²SCAN+U", "program": "dft", "energy_above_hull_meV_per_atom": 18}, "notes_on_the_results": {"notes": ["By their coarse meshes of k-points, the list's energies can be several meV off.", "Another structure of this formula, one built by analogy with a form of LiCoF₄, in space group P2_1/c, lies 17 meV per atom below the crystal.", "Spins are parallel out to 3.17 Å, and opposed in all of the Cu–Ni pairs at 3.56 Å and in all at 3.66 Å.", "This is the lowest state found from 11 collinear starts. The list's distances and energies, per Cu or Ni atom, are from rougher runs with fewer k-points, on the structure relaxed from parallel spins. With the two compared states relaxed and with the full k-points, this state lies 18.5 meV per Cu or Ni atom below parallel spins. The list leaves out further states, from −11.8 up.", "The electrons with a U may settle in several states, and this is the lowest that a search found in this cell."]}}